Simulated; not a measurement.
{"formula": "MgHg3Se4", "space_group": "P-43m", "property": "point defect", "of": {"defect": "Hg on Se's site"}, "method": {"name": "HSE06 supercell at one k-point, with the atoms held where r²SCAN+rVV10 left them after a search in PBEsol, and corrected for its size", "program": "VASP 6.6.1, with our DFT code for the band gap and the permittivities, and pydefect 0.10.1 for the correction"}, "notes": ["Charges from +2 to −4 were calculated, in a supercell of 48 atoms whose images lie 10.5 Å apart. There, at one mean-value k-point, away from Γ, VASP relaxed 23 defect structures with PBEsol, and then, with r²SCAN+rVV10, the best at each charge that the defect held. A relaxation stops, often at its first step in the second functional, once it is predicted to gain under 4 meV more in the first or 8 meV in the second, and that gain is counted. One that runs out of steps may have up to 50 meV left. The size correction (after Kumagai and Oba) uses a static permittivity of 18.2, from our DFT code's perturbation theory with r²SCAN. That functional gives this crystal a direct gap of only 0.33 eV, so the permittivity is a rough one, from a coarse k-mesh that avoids the points of high symmetry.", "A shallow level's depth isn't the hybrid's own, since the model takes its mass and permittivity from the study in r²SCAN.", "The remaining notes are on the crystal's structure and ground state.", "The ground state's two gaps alone don't show whether spin–orbit coupling has inverted the bands."], "caution": "Some of these results are doubtful; see the notes after them.", "structure": {"cell": {"a": 6.089}, "sites": [["Mg", "1a", 0, 0, 0], ["Hg", "3c", 0, 0.5, 0.5], ["Se", "4e", 0.2437, 0.2437, 0.2437]], "relaxed_in": "r²SCAN+rVV10", "starting_structure": "a calculated one, made by putting other elements into a structure from the Materials Project or the Crystallography Open Database and relaxing it with the learned potential PET-OMat"}, "values": {"host_band_gap_eV": 0.77, "stable_charges": [2, 1, 0], "transition_levels": [{"charges": "+2/+1", "above_valence_band_eV": 0.75, "below_conduction_band_eV": 0.01, "kind": "shallow donor"}, {"charges": "+1/0", "above_valence_band_eV": 0.77, "below_conduction_band_eV": 0.0, "kind": "shallow donor"}]}, "ground_state": {"method": "r²SCAN+rVV10", "program": "our DFT code", "energy_above_hull_meV_per_atom": 37, "magnetic_order": "none"}, "notes_on_the_results": {"notes": ["VASP then ran HSE06 on three of the defect's structures and on the perfect cell, with the atoms held. Those are the states that were stable in r²SCAN or might become so, and the hybrid hasn't tested any other charge. The valence-band top is the perfect cell's highest level, moved by r²SCAN's step from its k-point to the true top, and the gap of 0.8 eV is HSE06's by our DFT code. These values leave out spin–orbit coupling, which narrows the ground state's gap by 0.10 eV.", "As the Fermi level rises through the gap, the defect's charge goes from +2 to +1, then 0. (+2/+1) is shallow: no deeper state of its electron was found, and a hydrogen-like model with a calculated band mass of 0.072 free-electron masses binds it by roughly 0.012 eV. (+1/0) is shallow: no deeper state of its electron was found, and a hydrogen-like model with a calculated band mass of 0.072 free-electron masses binds it by under 0.01 eV. No negative state was found to be stable in the gap.", "Counting from the valence-band top, the study from r²SCAN+rVV10's energies, in the same gap, has (+2/+1) shallow, about 0.012 eV from the conduction-band bottom by a hydrogen-like model; (+1/0) shallow, under 0.01 eV from the conduction-band bottom by a hydrogen-like model.", "At a charge of +2, it has 1 Mg at 3.10 Å and 3 Hg at 3.17 Å, where Se had 1 Mg at 2.57 Å and 3 Hg at 2.66 Å.", "At a charge of −4 at least one starting structure didn't settle, or rearranged the whole cell, and is left out.", "With so narrow a gap in r²SCAN the bands are far from parabolic, so the band mass is rough, and so is a shallow level's depth. Only the nearest neighbours are listed, so longer bonds may be left out.", "Another form of this crystal is 1 meV per atom lower, so this one may be unstable to a distortion that this supercell can't hold.", "The remaining notes are on the crystal's structure and ground state.", "In r²SCAN+rVV10, a gap as narrow as this crystal's is often half the real one, or less."], "on_the_method": {"known_error": "This sort of defect wasn't checked systematically, but donors' levels deeper than 0.1 eV were 0.3 eV from measured ones on average, and anion vacancies' 0.5 eV."}}, "run_times": {"this_property": ["Our DFT code, r²SCAN single point, 2 runs (8 atoms): 5 s (54 k-points) and 7 s (256 k-points) on 4 vCPUs (AMD EPYC).", "Our DFT code, r²SCAN single point with band energies, 3 runs (8 atoms, 5×5×5 k-mesh): from 6 s (bands at 2 k-points) to 10 s (bands at 36 k-points) on 4 vCPUs (AMD EPYC), summing to 25 s.", "Our DFT code, HSE06 single point with band energies (8 atoms, 5×5×5 k-mesh, bands at 1 k-point): 47 s on 16 vCPUs (AMD EPYC).", "Our DFT code, r²SCAN single point with band energies (8 atoms, 5×5×5 k-mesh, bands at 4 k-points): 7 s on 4 vCPUs (AMD EPYC).", "Our DFT code, r²SCAN DFPT permittivity and Born charges with their ground state (8 atoms, 32 k-points): 3.6 min on 4 vCPUs (AMD EPYC).", "Our DFT code, r²SCAN DFPT Γ-point phonons with their ground state (8 atoms, 32 k-points): 11 min on 4 vCPUs (AMD EPYC).", "pydefect, finite-size charge corrections, 31 runs: 2 to 3 s each on 4 vCPUs, summing to 78 s.", "Its runs, timed or not, include those on the perfect crystal, and the semilocal search for the defect's structures."]}}